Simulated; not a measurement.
{"formula": "Mg4RhAg2", "space_group": "R-3m", "property": "plasma frequency and Fermi velocity", "method": {"name": "r²SCAN", "program": "The DFT code and BoltzTraP2 26.3.1", "known_error": "In our tests on 28 metals, its plasma frequencies missed the measured ones by 13% in the median and were mostly too high, most of all in the magnets Fe and FeSn, at 1.7 and 2.6 times the measured."}, "notes": ["BoltzTraP2 interpolated the bands from 396 irreducible k-points. The sums over the Fermi surface are at 300 K, without spin–orbit coupling. The plasma frequency is Drude's, unscreened. All electrons are taken to have one mean free path λ, which isn't calculated. Correlations that make electrons heavier are left out."], "values": {"plasma_frequency_eV": 5.56, "rms_fermi_velocity_1e5_m_per_s": 7.49, "resistivity_times_mean_free_path_1e-16_ohm_m2": 12.4, "lowest_plasma_frequency_eV": 4.83, "highest_plasma_frequency_eV": 5.89, "resistivity_times_mean_free_path_along_best_axis_1e-16_ohm_m2": 11.4, "resistivity_times_mean_free_path_along_worst_axis_1e-16_ohm_m2": 15.1}, "structure": {"cell": {"a": 4.514, "c": 22.326}, "sites": [["Mg", "6c", 0, 0, 0.1254], ["Mg", "6c", 0, 0, 0.3745], ["Rh", "3a", 0, 0, 0], ["Ag", "6c", 0, 0, 0.2532]], "relaxed_in": "r²SCAN", "starting_structure": "a calculated one from the Alexandria database"}, "ground_state": {"method": "r²SCAN", "program": "dft", "energy_above_hull_meV_per_atom": 62, "magnetic_order": "none"}, "notes_on_the_results": {"notes": ["The plasma frequency is 5.89 eV in the ab plane and 4.83 along c, with a root mean square of 5.56. On their own k-mesh, these sums have 0.40 states per eV and atom at the Fermi level.", "The resistivity times λ is 11.4 × 10⁻¹⁶ Ω m² in the ab plane and 15.1 along c, with a harmonic mean of 12.4."]}, "run_times": {"this_property": ["r²SCAN single point with band energies, 2 runs (7 atoms, 392 k-points): 13 s (bands at 58 k-points) and 20 s (bands at 169 k-points) on 4 vCPUs (AMD EPYC).", "r²SCAN single point with band energies, 3 runs (7 atoms, 392 k-points): from 9 s (bands at 396 k-points) to 13 s (bands at 320 k-points) on 16 vCPUs (AMD EPYC), summing to 32 s.", "BoltzTraP2, band interpolation and Boltzmann transport, 3 runs (7 atoms, 5 bands): from 13 s (58 irreducible k-points) to 16 s (396 irreducible k-points) on 4 vCPUs (Intel Xeon), summing to 45 s.", "Together these used 14 vCPU-minutes."]}}